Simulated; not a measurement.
{"formula": "HfNbSi2P2", "space_group": "P4mm", "property": "optical response and colour of a metal", "method": {"name": "r²SCAN", "program": "dft", "known_error": "In our tests on 21 metals, its reflectance near 633 nm missed the measured one by 4 percentage points in the median, but by 19 to 28 in copper, TiN and AuAl₂, and in an earlier test by 38 in VN."}, "notes": ["The spectrum is that of independent particles, without local fields or spin–orbit coupling. The free electrons' damping isn't calculated, but taken as 0.1 eV. The transitions between bands are smeared by 0.1 eV, and their lifetimes, which would smooth peaks and dips, are left out.", "A reflectance is a flat surface's at normal incidence, and the colour is that of its mirror reflection in daylight. They and ε are means over polarisations. The film is free-standing and has that mean ε, and the sunlight is AM1.5G. The sphere is far smaller than the wavelength, and a value for a range is a mean over photon energy. The dip is the lowest clear local minimum from 390 to 750 nm, and its place is only rough.", "The lowest plasmon is taken as the first energy at which ε₁ rises through zero with an ε₂ under 2, or under 5 if that zero is sharp. The strongest peak of energy loss can lie far higher. Over 8 eV ε₁ often grazes zero, so the plasmon can be many eV wide, and another zero could have counted. Its energy hasn't been tested against measurement."], "structure": {"cell": {"a": 3.466, "c": 7.946}, "sites": [["Hf", "1a", 0, 0, 0], ["Nb", "1b", 0.5, 0.5, 0.4623], ["Si", "2c", 0.5, 0, 0.7228], ["P", "1a", 0, 0, 0.3408], ["P", "1b", 0.5, 0.5, 0.125]], "relaxed_in": "r²SCAN", "starting_structure": "a calculated one from the Open Quantum Materials Database"}, "values": {"unscreened_plasma_energy_of_free_electrons_eV": 3.92, "least_unscreened_plasma_energy_over_polarisations_eV": 2.11, "polarisation_of_plasmon_and_onset": "across c", "lowest_plasmon_eV": 19.9, "interband_onset_eV": null, "reflectance_percent": {"450 nm": 51, "550 nm": 46, "633 nm": 43, "650 nm": 42}, "permittivity_at_633_nm": {"ε1": 14, "ε2": 13}, "dip_in_reflectance": {"wavelength_nm": 720, "reflectance_percent": 42}, "interband_ε2": {"0.5 eV": 30, "0.75 eV": 17, "1 eV": 17, "1.25 eV": 15, "1.5 eV": 14, "2 eV": 13, "3 eV": 25, "5 eV": 16}, "colour_CIELAB": {"L*": 73, "a*": 0, "b*": -5, "C*": 5}, "sunlight_absorbed_by_an_opaque_piece_percent": 51, "daylight_through_a_10_nm_film_percent": 25, "width_of_hyperbolic_range_eV": 0.0, "absorption_of_a_small_sphere_in_water_um2_per_um3": {"400 to 700 nm": 7.3, "700 to 1350 nm": 5.5}, "mean_interband_ε2_from_800_to_2500_nm": 17}, "ground_state": {"method": "r²SCAN", "program": "dft", "energy_above_hull_meV_per_atom": 78, "magnetic_order": "none"}, "notes_on_the_results": {"notes": ["The free electrons' plasma energy is 3.92 eV (4.6 across c and 2.1 along c). The plasmon is given for light polarised across c, where the crystal conducts best. That polarisation's ε₁ first rises through zero at 1.08 eV, but with an ε₂ of 19 that is too damped to count as a plasmon. The lowest zero that is sharp, or has little loss, is the plasmon at 19.90 eV.", "Up to 8 eV, the mean ε₂ of the transitions between bands has a local peak of 25 at 3.0 eV. For light polarised across c, the ε₂ of the transitions between bands is already over 1 at 0.3 eV, the lowest energy that is looked at, so no onset is given. A clear window, in which it stays under 1 just above the plasmon, is looked for only where the plasmon lies under 5 eV.", "At 633 nm, depending on the polarisation, it reflects 42% across c and 44% along c, a contrast of 2 points.", "The absorption of a small sphere of it in water has no strong, clear peak between 0.5 and 5 eV, but rises to 32 μm² per μm³ by 5 eV. The sphere's plasmon needs ε₁ near −3.5 and a small ε₂.", "From 0.3 eV, the lowest energy that is looked at, to 1.08 eV, ε₁ is negative for one polarisation and positive for another, and that is the widest of several such stretches. But to count as hyperbolic it has to be larger in size than ε₂ in both, and no such range is 0.05 eV wide. Within that stretch it comes nearest at 0.72 eV, where ε is −20 + 24i across c and 15 + 18i along c."]}, "run_times": {"this_property": ["r²SCAN single point with independent-particle optics (6 atoms, 600 k-points, 300-point k-mesh for the optics, 69 bands, k·p interpolation between the k-points): 44 s on 4 vCPUs (AMD EPYC)."]}}